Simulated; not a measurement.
{"formula": "KAg3Cd(CN)6", "space_group": "P312", "property": "orbital make-up of the electronic states", "method": {"name": "r²SCAN, with Löwdin's projections of the states", "program": "our DFT code", "known_error": "In our tests on 61 crystals, our DFT code and VASP agreed within 0.05 eV on a centre and 1 point on a share nine times in ten, but another choice of orbitals often changes a share by 10 to 60% of itself, and typically moves a centre by 0.1 eV, or by 0.3 for an early metal's d and 0.7 for a metal's p."}, "notes": ["Our DFT code projects the states on free atoms' orbitals, made orthogonal by Löwdin's method, and our own script averages over energy, so counts and shares are approximate.", "A shell's centre is the mean energy of the middle 80% of its filled states, over all its element's atoms, and its marks are the means around their 10% and 90% points. Its count includes its share of the bonds, so a formally empty shell has one too.", "What a shell has below the lowest energy that is counted, as in the 2s bands of N, O and F, is left out, so its count can be short.", "In our tests against measurement (in arXiv:1505.05245 and arXiv:2007.11150), r²SCAN put the d states of Zn and Cd 1.6 to 3.2 eV too high.", "Energies are from the valence-band top, and states are counted down to −12 eV, or −17 for K 3p and Cd 4d. A shell may have gaps between its marks, so its centre is a mean and needn't be a level. Weight in a distant band can pull a mark far out, and the centre too.", "The shares of the highest filled and the lowest empty state are means over any states that are degenerate with them. Those within 0.3 eV can differ, since a flatter band nearby can outweigh that state.", "The remaining notes are on the crystal's structure and ground state.", "The gap in r²SCAN is typically 20 to 30% too narrow, by our tests."], "caution": "Some of these results are doubtful; see the notes after them.", "structure": {"cell": {"a": 6.793, "c": 8.455}, "sites": [["K", "1a", 0, 0, 0], ["Ag", "3k", 0.8264, 0.1736, 0.5], ["Cd", "1c", "1/3", "2/3", 0], ["C", "6l", 0.3383, 0.0227, 0.2892], ["N", "6l", 0.0649, 0.3928, 0.1692]], "relaxed_in": "r²SCAN", "starting_structure": "a calculated one from the Materials Cloud three-dimensional crystals database, as copied in the data set Massive Atomic Diversity"}, "values": {"filled_shells": {"K 3p": {"electrons_per_atom": 6.0, "centre_eV": -12.19, "lower_mark_eV": -12.2, "upper_mark_eV": -12.2}, "Ag 4d": {"electrons_per_atom": 9.7, "centre_eV": -2.87, "lower_mark_eV": -4.8, "upper_mark_eV": -1.7}, "Cd 4d": {"electrons_per_atom": 9.9, "centre_eV": -6.87, "lower_mark_eV": -7.9, "upper_mark_eV": -4.5}, "C 2p": {"electrons_per_atom": 2.5, "centre_eV": -3.44, "lower_mark_eV": -6.1, "upper_mark_eV": -2.1}, "N 2p": {"electrons_per_atom": 3.7, "centre_eV": -3.42, "lower_mark_eV": -6.5, "upper_mark_eV": -2.1}}, "shares_within_0.3_eV_of_the_valence_band_top_percent": {"Ag 4d": 48, "C 2p": 13, "N 2p": 4, "the rest": 35}, "shares_within_0.3_eV_of_the_conduction_band_bottom_percent": {"C 2p": 28, "N 2p": 26, "Ag 4d": 1, "the rest": 45}, "shares_of_the_highest_filled_state_percent": {"Ag 4d": 46, "C 2p": 14, "N 2p": 6, "Cd 4d": 1, "the rest": 33}, "shares_of_the_lowest_empty_state_percent": {"C 2p": 28, "N 2p": 27, "the rest": 45}}, "ground_state": {"method": "r²SCAN", "program": "our DFT code", "energy_above_hull_meV_per_atom": 311, "magnetic_order": "none"}, "notes_on_the_results": {"notes": ["The highest energy at which K 3p holds most of the states is −12.16 eV, and the next band begins 4.10 eV above that.", "The rest of the states lies in shells that aren't named, such as most elements' outer s, or in no orbital, as between the atoms. At the conduction-band bottom it is so large that the named shells are a poor description. Most metals' empty p shells aren't projected on, so their neighbours' counts and shares take in part of that weight."]}, "run_times": {"this_property": ["Our DFT code, r²SCAN single point with density of states (17 atoms, 75 k-points, 700-point k-mesh for the density of states): 30 s on 16 vCPUs (AMD EPYC)."]}}